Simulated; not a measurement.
{"formula": "LaSeF", "space_group": "P6_3/mmc", "property": "electric field gradients and quadrupole couplings", "method": {"name": "r²SCAN+rVV10", "program": "dft", "known_error": "In our tests on 74 crystals, 83 quadrupole couplings of various elements lay typically 10% from the measured ones, and within 25% four times in five, though small ones can be far off."}, "notes": ["The gradients are for atoms at rest. Vzz is the tensor's principal value of largest size. A coupling is the size of eQVzz/h, for the isotope's tabulated quadrupole moment Q (Stone, IAEA, INDC(NDS)-0833, 2021). A site's number counts its element's sites in the structure's order.", "The remaining notes are on the crystal's structure and ground state.", "A crystal with this formula and space group has been made, but this one began from another, predicted structure, and needn't have the same arrangement of atoms.", "The gap in r²SCAN+rVV10 is typically 20 to 30% too narrow, by our tests."], "structure": {"cell": {"a": 4.324, "c": 18.565}, "sites": [["La", "2a", 0, 0, 0], ["La", "2c", "1/3", "2/3", 0.25], ["Se", "4f", "1/3", "2/3", 0.0878], ["F", "2b", 0, 0, 0.25], ["F", "2d", "1/3", "2/3", 0.75]], "relaxed_in": "r²SCAN+rVV10", "starting_structure": "a guess, made by putting other elements into another crystal's structure, and relaxing or resizing it with learned potentials"}, "values": {"sites": {"La1": {"Vzz_1e21_V_per_m2": 2.23, "asymmetry": 0.0, "Vzz_axis": "along c", "isotope": "139La", "quadrupole_coupling_size_MHz": 11.1, "highest_NQR_line_MHz": 2.38}, "La2": {"Vzz_1e21_V_per_m2": 13.8, "asymmetry": 0.0, "Vzz_axis": "along c", "isotope": "139La", "quadrupole_coupling_size_MHz": 68.5, "highest_NQR_line_MHz": 14.7}, "Se": {"Vzz_1e21_V_per_m2": 2.27, "asymmetry": 0.0}, "F1": {"Vzz_1e21_V_per_m2": -0.27, "asymmetry": 0.0}, "F2": {"Vzz_1e21_V_per_m2": -0.34, "asymmetry": 0.0}}}, "ground_state": {"method": "r²SCAN+rVV10", "program": "dft", "energy_above_hull_meV_per_atom": 135, "magnetic_order": "none"}, "notes_on_the_results": {"notes": ["The remaining notes are on the crystal's structure and ground state.", "The crystal lies 135 meV per atom above another structure of this formula, one from the Materials Project in space group P6_3/mmc too but with its atoms arranged differently."]}, "run_times": {"this_property": ["r²SCAN+rVV10 single point with electric field gradients (12 atoms, 162 k-points): 37 s on 4 vCPUs (Intel Xeon)."]}}